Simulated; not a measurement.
{"molecule": "Zn(NH2)", "what": "The cross section and rate for the ionisation of amidozinc by electrons, with its polarisability, in the gas", "formula": "H2NZn", "ligands": {"NH2": "amido"}, "about": "Each species is calculated as one molecule in vacuum, in its lowest form found. Molecules are chosen to fill series, and some have never been made.", "series": ["The ions of M(NH2), in the gas", "The ions of ZnX, in the gas"], "method": {"structure": "The lowest form found of the neutral, a doublet, from starts that the learned potential OrbMol-v2 proposed. It was relaxed in ωB97X-D3(BJ), in PySCF.", "cross_section": "The binary-encounter-Bethe (BEB) model of Kim and Rudd (Phys. Rev. A 50, 3954), a formula with no fitted constant, on the binding and kinetic energies of Hartree–Fock orbitals from PySCF 2.15.1. Those are in def2-TZVP. The level with the largest share (99%) of the orbital that ωB97X-D3(BJ)'s ion lacks is moved to ωB97M-V's vertical ionisation energy, as is any that lies above that, and the others keep Hartree–Fock's energies, which are often too deep. The rates depend strongly on those levels, so they're rougher than the peak. It's the total over all the ions that a collision gives, but leaves out excitation followed by autoionisation. Orbitals of like energies are listed together. Atoms beyond Ne have that basis uncontracted, and SBKJC core potentials, after Huo and Kim (Chem. Phys. Lett. 319, 576). Ionisation from those cores is left out.", "on_G₀W₀'s_levels": "The same sum, on ωB97X-D3(BJ)'s orbitals in that basis, with their binding energies from PySCF's G₀W₀ (density-fitted, by analytic continuation), and with no level moved. Each estimates a band of the photoelectron spectrum, without spin–orbit coupling, though beyond about 20 eV a real band often breaks up into satellites. Levels that DFT puts deeper than 40 eV only keep DFT's energies, and are marked so. A level's make-up is Löwdin's, in the free atoms' orbitals. Each spin has levels of its own, which only roughly stand for the ion's multiplets.", "dipole_and_polarisability": "ωB97M-V without its VV10 term, in PySCF, with all electrons in x2c-TZVPPall and diffuse functions. The polarisability is the electronic part alone, from the dipole in small static fields."}, "checks_against_measurements": ["On 13 measured peak cross sections of main-group molecules (etchants, CO2 and halides of Si, Ga, Ge and Sn), BEB on Hartree–Fock's levels is off by a mean of 1.54 Å² (20.6%), and it misses the limits that were set beforehand (20% in values, 50% in their differences, and 85% of those with the right sign). Its mean signed error is -9.8%, and its largest is 3.71 Å². Its differences between related molecules are 38% off, and 10 of the 11 that are clearly not zero have the right sign. On those 13, BEB on G₀W₀'s levels is off by 22.7%, and misses the limits too. On 7 more (alcohols, oxides of nitrogen and C2H2), which are too few to judge, the two are off by 12.5% and 20.6%, or 16.1% and 19.5% with a rough value for SiMe4.", "The rates, and the cross sections away from the peak, aren't checked.", "On 240 measured photoelectron bands up to 20 eV, of 50 small closed-shell molecules with no metal (matched in order), G₀W₀ is off by a mean of 0.24 eV (1.6%) and at most 1.0 eV, which passes the limit of 3% that was set beforehand. On 58 measured first bands of closed shells, many with heavy atoms, G₀W₀ is off by a mean of 0.15 eV (1.3%) and at most 0.5 eV, which passes the limit of 3% that was set beforehand. Radicals' aren't checked.", "On 16 measured polarisabilities (of hydrides, halides, three metallocenes and OsO4), ωB97M-V is off by a mean of 0.31 Å³ (3.6%), which passes the limit of 6% that was set beforehand, as do its trends. It had no case like this one, so this counts as unchecked."], "vertical_ionisation_energy_eV": {"ωB97M-V": 8.02, "PBE0-D3(BJ)": 8.07, "r²SCAN-D4": 8.21, "B2GP-PLYP-D3(BJ)": 8.0, "CCSD(T)": 7.97}, "Hartree–Fock_orbitals_[binding_eV,kinetic_eV,electrons]": [[8.0, 19.1, 1, "moved to the ionisation energy"], [9.8, 40.0, 1], [10.4, 41.5, 1], [12.8, 45.3, 1], [13.7, 49.2, 1], [16.2, 40.5, 2], [21.5, 297.5, 10], [29.2, 51.8, 2], [106.1, 151.1, 6], [158.4, 79.2, 2], [422.0, 602.0, 2]], "BEB_cross_section_Å²": {"10 eV": 0.318, "12 eV": 0.804, "15 eV": 1.55, "20 eV": 2.69, "30 eV": 4.23, "50 eV": 5.53, "70 eV": 5.82, "100 eV": 5.72, "200 eV": 4.8, "500 eV": 3.1, "1000 eV": 2.0}, "its_peak": {"eV": 76, "Å²": 5.83}, "BEB_rate_coefficient_for_Maxwellian_electrons_m³_per_s": {"kT = 2 eV": {"value": 4e-16, "with_the_methods'_highest_and_lowest_ionisation_energies": [3.6e-16, 4.1e-16]}, "kT = 3 eV": {"value": 2.3e-15, "with_the_methods'_highest_and_lowest_ionisation_energies": [2.2e-15, 2.3e-15]}, "kT = 5 eV": {"value": 1.1e-14, "with_the_methods'_highest_and_lowest_ionisation_energies": [1.1e-14, 1.1e-14]}, "kT = 10 eV": {"value": 4.7e-14, "with_the_methods'_highest_and_lowest_ionisation_energies": [4.6e-14, 4.7e-14]}}, "on_G₀W₀'s_levels": {"G₀W₀_levels_[binding_eV,kinetic_eV,electrons,make-up]": [[7.9, 26.8, 1, "61% Zn 4s, 24% N 2p"], [9.2, 43.6, 1, "86% N 2p"], [9.7, 44.5, 1, "84% N 2p"], [12.2, 58.7, 1, "63% N 2p"], [12.8, 67.4, 1, "59% N 2p, 22% Zn 4s"], [15.3, 80.3, 2, "54% N 2p, 30% H 1s"], [17.1, 298.5, 7, "98% Zn 3d"], [17.2, 261.7, 3, "86% Zn 3d"], [25.5, 51.4, 2, "62% N 2s, 30% H 1s"], [90.3, 150.4, 6, "100% Zn 3p", "DFT's"], [137.5, 78.8, 2, "100% Zn 3s", "DFT's"], [391.1, 601.5, 2, "100% N 1s", "DFT's"]], "BEB_cross_section_Å²": {"8 eV": 0.00681, "10 eV": 0.339, "12 eV": 0.836, "15 eV": 1.59, "20 eV": 2.79, "30 eV": 4.45, "50 eV": 5.86, "70 eV": 6.24, "100 eV": 6.22, "200 eV": 5.36, "500 eV": 3.55, "1000 eV": 2.3}, "its_peak": {"eV": 82, "Å²": 6.28}, "BEB_rate_coefficient_for_Maxwellian_electrons_m³_per_s": {"kT = 2 eV": 4.1e-16, "kT = 3 eV": 2.4e-15, "kT = 5 eV": 1.2e-14, "kT = 10 eV": 4.9e-14}, "agreement": "Its first level, at 7.94 eV, is 1% below ωB97M-V's vertical ionisation energy. Its peak is 8% above that on Hartree–Fock's levels, and its rate at kT = 3 eV is 4% above theirs."}, "in_ωB97M-V": {"dipole_moment_D": 1.06, "mean_polarisability_Å³": 7.27}, "atoms_in_ωB97X-D3(BJ)_Å": "Zn 0.000 0.000 0.000; N -0.333 -0.919 1.607; H -0.329 -1.930 1.513; H 0.310 -0.688 2.357", "run_times": ["ωB97X-D3(BJ) relaxations of a neutral species, with its vibrations, and its single points in four functionals and with spin–orbit coupling, and its ions at that structure, its Hartree–Fock orbitals and its dipole in small fields, in PySCF (4 atoms): 115 s on 4 vCPUs (AMD EPYC).", "ωB97X-D3(BJ) single points of a neutral and its cation, with the neutral's Hartree–Fock orbitals and G0W0 levels, in PySCF (4 atoms): 28 s on 4 vCPUs (AMD EPYC)."]}